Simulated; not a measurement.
{"formula": "PbRhH2F8", "space_group": "C2/m", "property": "refractive index and optical absorption", "method": {"name": "r²SCAN+rVV10 by independent particles, moved to HSE06's gap, without excitons, local fields, phonons or spin–orbit coupling", "program": "dft", "known_error": "We have no test on magnets, and in our tests on 54 other crystals with direct gaps over 1.2 eV, it missed the refractive index measured below the gap by 3% on average."}, "notes": ["Spin–orbit coupling, which is left out, may change the gap and this spectrum.", "The onsets share the error of HSE06's gap. In our one test on a magnet of a 4d or 5d metal HSE06's gap was about 2 eV wider than the measured one, and in 44 magnetic insulators of 3d metals it missed by 0.7 eV on average.", "The remaining notes are on the crystal's structure and ground state.", "Without a U, the gap in r²SCAN+rVV10 of a compound with moments on an open d shell can be several times too narrow.", "The magnetic orders were compared without spin–orbit coupling, which is strong on Rh, and can change which is lowest.", "r²SCAN+rVV10 can choose the wrong magnetic order, or give one to a crystal that really has none."], "values": {"refractive_index_at_long_wavelengths": 1.75, "electronic_permittivity": 3.05, "refractive_index_at_589_nm": 1.62, "refractive_index_at_589_nm_by_polarisation": {"along c": 1.58, "at 19° from b": 1.75, "at 23° from a": 1.79}, "birefringence_at_long_wavelengths": 0.218, "birefringence_at_589_nm": 0.212, "abbe_number": null, "onset_of_direct_absorption_at_1_per_μm_eV": 1.91, "onset_above_band_gap_eV": 0.02, "onset_of_direct_absorption_at_10_per_μm_eV": 1.96, "direct_absorption_at_589_nm_per_μm": 9.0, "efficiency_of_an_ideal_solar_cell_0.5_μm_thick_by_direct_absorption_percent": 16.4}, "structure": {"cell": {"a": 8.268, "b": 5.32, "c": 7.03, "beta": 101.61}, "sites": [["Pb", "2a", 0, 0, 0], ["Rh", "2c", 0, 0, 0.5], ["H", "4i", 0.2909, 0, 0.768], ["F", "4i", 0.2343, 0, 0.5607], ["F", "4i", 0.3085, 0, 0.912], ["F", "8j", -0.0062, 0.2432, 0.296]], "relaxed_in": "r²SCAN+rVV10", "starting_structure": "a calculated one from the Alexandria database"}, "ground_state": {"method": "r²SCAN+rVV10", "program": "dft", "energy_above_hull_meV_per_atom": 67, "magnetic_order": "antiferromagnetic"}, "notes_on_the_results": {"notes": ["Every transition is moved up by 1.56 eV, which makes the least direct gap 1.91 eV, as in HSE06. The band gap in HSE06 is 1.88 eV, and without phonons nothing is absorbed between the two.", "The transition across r²SCAN+rVV10's least direct gap is forbidden or nearly so: its Kane energy 2|p|²/m is under 0.01 eV. No transition at that point up to 3.0 eV higher has a mean Kane energy of 1 eV. But absorption is strong just above that gap, so the transition across the least direct gap doesn't describe the edge.", "Some polarisation reaches 1 per μm at 1.91 eV, and at 2.18 eV all of them do, a spread of 0.27 eV. The first polarisation lies along c and the last at 33° from b, 89° apart.", "Up to 9 eV, the mean ε₂, smoothed by 0.1 eV, has 6 peaks, of which the lowest in energy and the most prominent are 1.5 at 2.0 eV, 1.8 at 5.0 eV, 3.2 at 7.5 eV and 5.6 at 8.6 eV.", "Light of 589 nm lies above the direct gap, so the index there is the real part of a complex one, which we haven't tested and which can change fast with the wavelength. The mean index doesn't rise from 656 nm to 486, where it is 2.15 and 1.62, so it has no Abbe number.", "Sunlight (AM1.5G) offers 17.4 mA/cm² above the band gap of 1.88 eV, of which a film 500 nm thick on a mirror, with no reflection at its front, absorbs 11.3. With only the radiative loss of a perfect absorber with that gap, a film's efficiency would be 16.4%. That is as uncertain as the absorption near the edge.", "The shift exceeds the gap that it corrects, so the strength of the absorption near the edge is uncertain. Where that absorption is strong, the index is uncertain too, even at long wavelengths. In a magnet one shift for all transitions is crude, and those within an ion's own shell, which colour many such crystals, are missing. Its magnetic order, with its orbitals, has less symmetry than the given structure, and so adds to any difference between polarisations. Domains, or warmth, would average that part out. Local fields would lower the index and the absorption most for light polarised perpendicular to its chains. With Pb, spin–orbit coupling could lower the edge by anything from almost nothing to about 1.2 eV, and no value from this spectrum is corrected for that. If p, d or f levels of Pb form a band edge, spin–orbit coupling mixes them, which can brighten a weak or forbidden transition, though not one that parity forbids, and can shrink the spread between polarisations."]}, "run_times": {"this_property": ["HSE06 single point with band energies (24 atoms, 30 k-points, bands at 8 k-points, spin-polarised): 2.2 min on 16 vCPUs (Intel Xeon).", "r²SCAN+rVV10 single point with independent-particle optics (24 atoms, 144 k-points, 167 bands, k·p interpolation between the k-points, spin-polarised): 3.0 min on 16 vCPUs (Intel Xeon).", "r²SCAN+rVV10 single point with independent-particle optics (24 atoms, 144 k-points, 1 k-point for the optics, 38 empty bands, spin-polarised): 2.6 min on 16 vCPUs (Intel Xeon).", "Together these used 2.1 vCPU-hours."]}}